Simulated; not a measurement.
{"formula": "AgInS2", "space_group": "I-42d", "property": "Seebeck coefficient against doping and temperature", "of": {"carriers": "holes"}, "method": {"name": "Boltzmann equation at a constant relaxation time, on HSE06's bands with spin–orbit coupling, as our own script fitted them to its levels and r²SCAN's", "program": "The DFT code and BoltzTraP2 26.3.1", "known_error": "In our tests on 16 doped crystals with gaps under 1 eV in r²SCAN, it missed 66 measured coefficients by 20 μV/K in the median, and nine in ten by under 70."}, "notes": ["BoltzTraP2 interpolated the bands from 121 k-points that symmetry leaves distinct, and misses further points near the edges by about 2 meV.", "Each mass is that of one parabolic band with as many holes and the same conductivity or Seebeck coefficient.", "The values without an axis are for grains of all orientations side by side.", "While one sign of carrier conducts, the coefficient depends on how the relaxation time changes with energy, and not on its length. The second set of values has scattering in proportion to the density of states, which in doped crystals missed measurements by more, nearly always falling short, and sometimes had the wrong sign.", "Doping only moves the Fermi level in the static crystal's bands, which is crude at 10²¹ per cm³. Phonon drag and polarons are left out, and whether the crystal can be so doped or so heated isn't calculated.", "The remaining notes are on the crystal's structure and ground state.", "r²SCAN puts Cu's and Ag's filled d levels too high, so such a compound's gap is typically 0.6 to 1.1 eV too narrow, and can close."], "caution": "Some of these results are doubtful; see the notes after them.", "structure": {"cell": {"a": 5.898, "c": 11.327}, "sites": [["Ag", "4a", 0, 0, 0], ["In", "4b", 0, 0, 0.5], ["S", "8d", 0.2619, 0.25, 0.125]], "relaxed_in": "r²SCAN", "starting_structure": "a measured one from the Crystallography Open Database"}, "values": {"net_doping_per_cm3": [1e+18, 1e+19, 1e+20, 1e+21], "seebeck_coefficient_microvolt_per_K": {"300 K": [497, 307, 157, 70], "600 K": [649, 452, 268, 124], "900 K": [727, 529, 336, 164]}, "seebeck_coefficient_with_scattering_by_density_of_states_microvolt_per_K": {"300 K": [390, 201, 66, 25], "600 K": [525, 329, 153, 49], "900 K": [604, 411, 222, 79]}, "seebeck_coefficient_by_axis_microvolt_per_K": {"a": {"300 K": [527, 334, 170, 70], "600 K": [661, 464, 276, 123], "900 K": [731, 533, 338, 163]}, "c": {"300 K": [463, 274, 136, 70], "600 K": [628, 432, 254, 126], "900 K": [719, 521, 330, 167]}}, "conductivity_over_relaxation_time_1e18_per_ohm_m_s": {"300 K": [0.035, 0.34, 2.9, 24], "600 K": [0.027, 0.27, 2.6, 23], "900 K": [0.023, 0.23, 2.3, 20]}, "conductivity_over_relaxation_time_by_axis_1e18_per_ohm_m_s": {"a": {"300 K": [0.028, 0.28, 2.8, 25], "600 K": [0.026, 0.26, 2.6, 23], "900 K": [0.023, 0.23, 2.3, 20]}, "c": {"300 K": [0.048, 0.45, 3.2, 23], "600 K": [0.03, 0.3, 2.7, 22], "900 K": [0.024, 0.24, 2.3, 20]}}, "undoped_seebeck_coefficient_microvolt_per_K": {"900 K": -591}, "undoped_seebeck_coefficient_with_scattering_by_density_of_states_microvolt_per_K": {"900 K": -825}, "undoped_seebeck_coefficient_by_axis_microvolt_per_K": {"a": {"900 K": -590}, "c": {"900 K": -593}}, "undoped_conductivity_over_relaxation_time_1e18_per_ohm_m_s": {"900 K": 0.00057}, "undoped_conductivity_over_relaxation_time_by_axis_1e18_per_ohm_m_s": {"a": {"900 K": 0.00056}, "c": {"900 K": 0.00059}}, "undoped_carriers_of_each_sign_per_cm3": {"900 K": 3600000000000000.0}, "fermi_level_below_the_valence_band_top_eV": {"300 K": [-0.08, -0.02, 0.06, 0.21], "600 K": [-0.24, -0.12, 0.01, 0.19], "900 K": [-0.43, -0.25, -0.06, 0.16]}, "conductivity_mass_in_electron_masses": {"300 K": [0.82, 0.84, 0.97, 1.2], "600 K": [1.0, 1.0, 1.1, 1.2], "900 K": [1.2, 1.2, 1.2, 1.4]}, "seebeck_mass_in_electron_masses": {"300 K": [1.0, 1.1, 1.4, 2.4], "600 K": [1.7, 1.7, 1.8, 2.4], "900 K": [2.0, 2.0, 2.1, 2.3]}, "highest_power_factor_over_relaxation_time_1e10_W_per_m_K2_s": {"300 K": 12, "600 K": 35, "900 K": 55}, "doping_at_that_power_factor_per_cm3": {"300 K": 9e+20, "600 K": 1e+21, "900 K": 1e+21}, "seebeck_coefficient_at_that_power_factor_microvolt_per_K": {"300 K": 73, "600 K": 124, "900 K": 164}, "with_a_coefficient_of_at_least_100_microvolt_per_K": {"highest_power_factor_over_relaxation_time_1e10_W_per_m_K2_s": {"300 K": 10}, "doping_at_that_power_factor_per_cm3": {"300 K": 4e+20}, "seebeck_coefficient_at_that_power_factor_microvolt_per_K": {"300 K": 101}}, "gap_of_these_bands_eV": 1.48}, "ground_state": {"method": "r²SCAN", "program": "dft", "energy_above_hull_meV_per_atom": 0, "magnetic_order": "none"}, "notes_on_the_results": {"notes": ["The bands are r²SCAN's, corrected by a fit to HSE06's own levels at 53 k-points. Near the edges the fit misses a point that is left out of it by about 2 meV, on average.", "The bands have a gap of 1.48 eV, against a gap of 0.81 eV in r²SCAN with spin–orbit coupling.", "Within 0.3 eV of their top, the valence bands have maxima at Γ (one valley) and at Γ (one valley, shared by 2 bands, 0.17 eV lower).", "The undoped values hang on the gap, and the coefficient above all on the assumption that electrons and holes have the same relaxation time. At 900 K they hold only for a perfect crystal, since a real one's defects can outnumber so few carriers. At 900 K the coefficient can be tens of μV/K off, since the sums count no state over 18 kT from the Fermi level. At 300 and 600 K the gap is too wide for the sums to give them.", "The highest power factor is sought among the dopings of 10¹⁷ to 10²¹ per cm³ that give the coefficient the carriers' own sign, and leave the Fermi level within 0.5 eV of the gap. At 600 and 900 K it is still rising at one of those limits. At 300 K its coefficient is under 100 μV/K in size, so the carriers' own conduction of heat would leave a poor thermoelectric."]}, "run_times": {"this_property": ["r²SCAN+SOC single point with band energies, 5 runs (8 atoms, 5×5×5 k-mesh): from 14 s (bands at 27 k-points) to 31 s (bands at 41 k-points) on 16 vCPUs, summing to 1.8 min.", "r²SCAN+SOC single point with band energies (8 atoms, 5×5×5 k-mesh, bands at 4 k-points): 42 s on 4 vCPUs (Intel Xeon).", "Gaussian-process model of a hybrid's correction to the bands, 3 runs: 1 to 2 s each on 4 vCPUs (Intel Xeon), summing to 5 s.", "HSE06+SOC single point with band energies, 2 runs (8 atoms, 16 k-points, light settings): 3.6 min (bands at 20 k-points) and 11 min (bands at 28 k-points) on 16 vCPUs (AMD EPYC).", "BoltzTraP2, band interpolation and Boltzmann transport (8 atoms, 10 bands, 121 irreducible k-points): 7 s on 4 vCPUs (Intel Xeon).", "BoltzTraP2, band interpolation and search for valleys (8 atoms, 10 bands, 121 irreducible k-points): 8 s on 4 vCPUs (Intel Xeon).", "Together these used 4.4 vCPU-hours."]}}